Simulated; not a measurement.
{"formula": "FeAs4", "space_group": "C222_1", "property": "point defect", "of": {"defect": "P on As's site", "site": ["As", "8c", 0.2189, 0.4772, 0.7022]}, "method": {"name": "HSE06 supercell at one k-point, with the atoms held where r²SCAN left them after a search in PBEsol, and corrected for its size", "program": "VASP 6.6.1, with our DFT code for the band gap and the permittivities, and pydefect 0.10.1 for the correction"}, "notes": ["VASP then ran HSE06 on one of the defect's structures and on the perfect cell, with the atoms held. Those are the states that were stable in r²SCAN or might become so, and the hybrid hasn't tested any other charge. The valence-band top is the perfect cell's highest level, moved by r²SCAN's step from its k-point to the true top, and the gap of 1.5 eV is HSE06's by our DFT code.", "An electron that might trap itself beside it wasn't sought. Only the nearest neighbours are listed, so longer bonds may be left out.", "HSE06 may make the gap of a non-magnetic compound of Fe far too wide, as it does pyrite's by over 1 eV, so levels may lie nearer one edge or both than is given.", "The remaining notes are on the crystal's structure and ground state.", "r²SCAN puts the magnetic metals Cr, Fe and Co too low in energy beside many of their compounds, so one that has been made can seem unstable, most of all where that element is among its competing phases."], "caution": "The crystal's structure or ground state is in some doubt; see the notes after the results.", "values": {"host_band_gap_eV": 1.5, "stable_charges": [0], "transition_levels": []}, "structure": {"cell": {"a": 5.389, "b": 10.97, "c": 5.931}, "sites": [["Fe", "4b", 0, 0.1787, 0.25], ["As", "8c", 0.1815, 0.1881, 0.6242], ["As", "8c", 0.2189, 0.4772, 0.7022]], "relaxed_in": "r²SCAN", "starting_structure": "a calculated one from the Alexandria database"}, "ground_state": {"method": "r²SCAN", "program": "our DFT code", "energy_above_hull_meV_per_atom": 30, "magnetic_order": "none"}, "notes_on_the_results": {"notes": ["Charges from +2 to −2 were calculated, in a supercell of 60 atoms whose images lie 11.0 Å apart. There, at one mean-value k-point, away from Γ, VASP relaxed 16 defect structures with PBEsol, and then, with r²SCAN, the best at each charge that the defect held. A relaxation stops, often at its first step in the second functional, once it is predicted to gain under 4 meV more in the first or 8 meV in the second, and that gain is counted. One that runs out of steps may have up to 50 meV left. The size correction (after Kumagai and Oba) uses a static permittivity of 28 to 33 by axis. Of two sites it is on the one that is lowest at a charge of 0, by 0.15 eV in PBEsol. Its other charges were started only there, and on another site its levels may differ.", "The defect is neutral at every Fermi level, with no level found in the gap. No positive state was found to be stable in the gap. No negative state was found to be stable in the gap.", "Counting from the valence-band top, the study from r²SCAN's energies, in the same gap, has no level in the gap.", "At a charge of 0, it has 1 Fe at 2.20 Å and 3 As at 2.36 to 2.52 Å, where As had 1 Fe at 2.30 Å and 3 As at 2.43 to 2.59 Å.", "The remaining notes are on the crystal's structure and ground state.", "Another structure of this formula, one built by analogy with a form of FeP₄, in space group C2/c, lies 13 meV per atom below the crystal.", "At its size, the gap in r²SCAN is typically 20 to 40% too narrow, by our tests, and can be under half the real one."], "on_the_method": {"known_error": "This sort of defect wasn't checked systematically, but donors' levels deeper than 0.1 eV were 0.3 eV from measured ones on average, and anion vacancies' 0.5 eV."}}, "run_times": {"this_property": ["Our DFT code, r²SCAN single point (10 atoms, 72 k-points): 19 s on 4 vCPUs (Intel Xeon).", "Our DFT code, HSE06 single point with band energies (10 atoms, 90 k-points, bands at 10 k-points): 3.8 min on 16 vCPUs (Intel Xeon).", "Our DFT code, r²SCAN single point with band energies (10 atoms, 135 k-points, bands at 4 k-points): 19 s on 4 vCPUs (Intel Xeon).", "Our DFT code, r²SCAN DFPT Γ-point phonons, permittivity and Born charges with their ground state (10 atoms, 240 k-points, further k-points of its own for the field's response): 72 s on 16 vCPUs (Intel Xeon).", "pydefect, finite-size charge corrections, 12 runs: 2 to 3 s each on 4 vCPUs (AMD EPYC), summing to 33 s.", "Its runs, timed or not, include those on the perfect crystal, and the semilocal search for the defect's structures."]}}